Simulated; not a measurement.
{"formula": "Sr4PdAg3", "space_group": "Pmm2", "property": "Bader charges", "method": {"name": "r²SCAN, with Bader's analysis of the density", "program": "our DFT code", "known_error": "In our tests on over 100 crystals, our DFT code's and VASP's mean charges of an element differed by 0.01 e in the median, and by about 0.3 e at most, in perchlorates, where our DFT code's match a calculation with all the electrons."}, "notes": ["A Bader charge is not an oxidation state: in a salt it's usually smaller, and in an alloy it also counts how the atoms share the space.", "Our own script averages the atoms' charges, and gives any maximum of the density on a bond between two like atoms of a non-metal or metalloid to those atoms.", "Electrons between the atoms, as in an electride, count as an atom's unless the density has a maximum there."], "structure": {"cell": {"a": 4.383, "b": 4.723, "c": 11.785}, "sites": [["Sr", "1a", 0, 0, 0], ["Sr", "1b", 0, 0.5, 0.2935], ["Sr", "1c", 0.5, 0, 0.5223], ["Sr", "1d", 0.5, 0.5, 0.788], ["Pd", "1a", 0, 0, 0.7217], ["Ag", "1b", 0, 0.5, 0.5851], ["Ag", "1c", 0.5, 0, 0.218], ["Ag", "1d", 0.5, 0.5, 0.0804]], "relaxed_in": "r²SCAN", "starting_structure": "a calculated one from the Alexandria database"}, "values": {"mean_charges_e": {"Sr": 1.3, "Pd": -1.5, "Ag": -1.23}, "mean_basin_volumes_Å3": {"Sr": 22.8, "Pd": 37.7, "Ag": 38.4}}, "ground_state": {"method": "r²SCAN", "program": "our DFT code", "energy_above_hull_meV_per_atom": 6, "magnetic_order": "none"}, "run_times": {"this_property": ["Our DFT code, r²SCAN single point with Bader charges (8 atoms, 336 k-points): 47 s on 4 vCPUs (AMD EPYC)."]}}